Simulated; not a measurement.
{"formula": "Nb3TeCl7", "space_group": "P-3m1", "property": "Seebeck coefficient against doping and temperature", "of": {"carriers": "holes"}, "method": {"name": "Boltzmann equation at a constant relaxation time, on HSE06's bands with spin–orbit coupling, as our own script fitted them to its levels and r²SCAN's", "program": "The DFT code and BoltzTraP2 26.3.1", "known_error": "In our tests on 16 doped crystals with gaps under 1 eV in r²SCAN, it missed 66 measured coefficients by 20 μV/K in the median, and nine in ten by under 70. Our checks add no k-points between the lines that a note describes, so a value can occasionally be off by several times what they show, above all where many bands cross near an edge, as in a supercell."}, "notes": ["Each mass is that of one parabolic band with as many holes and the same conductivity or Seebeck coefficient. Those are of the holes alone, and count the undoped crystal's own among them.", "The values without an axis are for grains of all orientations side by side.", "While one sign of carrier conducts, the coefficient depends on how the relaxation time changes with energy, and not on its length. The second set of values has scattering in proportion to the density of states, which in doped crystals missed measurements by more, nearly always falling short, and sometimes had the wrong sign.", "The highest power factor is sought among the dopings of 10¹⁷ to 10²¹ per cm³ that give the coefficient the carriers' own sign, and leave the Fermi level within 0.5 eV of the gap.", "Doping only moves the Fermi level in the static crystal's bands, which is crude at 10²¹ per cm³. Phonon drag and polarons are left out, and whether the crystal can be so doped or so heated isn't calculated."], "caution": "Some of these results are doubtful; see the notes after them.", "structure": {"cell": {"a": 6.892, "c": 12.646}, "sites": [["Nb", "6i", 0.473, 0.527, 0.2399], ["Te", "2d", "1/3", "2/3", 0.4087], ["Cl", "2d", "1/3", "2/3", 0.8684], ["Cl", "6i", 0.1655, 0.8345, 0.6592], ["Cl", "6i", 0.1677, 0.8323, 0.1154]], "relaxed_in": "r²SCAN+rVV10", "starting_structure": "a calculated one from the Materials Project"}, "values": {"net_doping_per_cm3": [1e+18, 1e+19, 1e+20, 1e+21], "seebeck_coefficient_microvolt_per_K": {"300 K": [678, 480, 282, 89], "600 K": [741, 542, 344, 146], "900 K": [729, 573, 375, 175]}, "seebeck_coefficient_with_scattering_by_density_of_states_microvolt_per_K": {"300 K": [637, 438, 241, 55], "600 K": [714, 515, 317, 120], "900 K": [705, 553, 355, 156]}, "seebeck_coefficient_by_axis_microvolt_per_K": {"a": {"300 K": [684, 486, 288, 96], "600 K": [744, 545, 347, 148], "900 K": [724, 573, 374, 173]}, "c": {"300 K": [659, 460, 262, 63], "600 K": [730, 532, 334, 139], "900 K": [749, 575, 377, 181]}}, "conductivity_over_relaxation_time_1e18_per_ohm_m_s": {"300 K": [0.0052, 0.052, 0.5, 3.3], "600 K": [0.0024, 0.024, 0.23, 1.9], "900 K": [0.0015, 0.015, 0.14, 1.2]}, "conductivity_over_relaxation_time_by_axis_1e18_per_ohm_m_s": {"a": {"300 K": [0.0059, 0.059, 0.57, 4.0], "600 K": [0.0028, 0.028, 0.28, 2.2], "900 K": [0.0018, 0.017, 0.17, 1.5]}, "c": {"300 K": [0.0038, 0.038, 0.35, 2.1], "600 K": [0.0015, 0.015, 0.15, 1.1], "900 K": [0.00093, 0.009, 0.089, 0.75]}}, "undoped_seebeck_coefficient_microvolt_per_K": {"900 K": -337}, "undoped_seebeck_coefficient_with_scattering_by_density_of_states_microvolt_per_K": {"900 K": -409}, "undoped_seebeck_coefficient_by_axis_microvolt_per_K": {"a": {"900 K": -384}, "c": {"900 K": null}}, "undoped_conductivity_over_relaxation_time_1e18_per_ohm_m_s": {"900 K": 0.00047}, "undoped_conductivity_over_relaxation_time_by_axis_1e18_per_ohm_m_s": {"a": {"900 K": 0.0006}, "c": {"900 K": 0.0002}}, "undoped_carriers_of_each_sign_per_cm3": {"900 K": 1.1e+17}, "fermi_level_below_the_valence_band_top_eV": {"300 K": [-0.16, -0.1, -0.04, 0.04], "600 K": [-0.37, -0.26, -0.14, -0.01], "900 K": [-0.61, -0.43, -0.25, -0.06]}, "conductivity_mass_in_electron_masses": {"300 K": [5.4, 5.5, 5.7, 8.4], "600 K": [12, 12, 12, 15], "900 K": [19, 19, 20, 23]}, "seebeck_mass_in_electron_masses": {"300 K": [4.2, 4.2, 4.1, 3.2], "600 K": [3.4, 3.4, 3.4, 2.9], "900 K": [2.9, 2.9, 2.9, 2.6]}, "highest_power_factor_over_relaxation_time_1e10_W_per_m_K2_s": {"300 K": 4.8, "600 K": 4.4, "900 K": 3.8}, "doping_at_that_power_factor_per_cm3": {"300 K": 3e+20, "600 K": 5e+20, "900 K": 7e+20}, "seebeck_coefficient_at_that_power_factor_microvolt_per_K": {"300 K": 194, "600 K": 199, "900 K": 202}, "gap_of_these_bands_eV": 1.57}, "ground_state": {"method": "r²SCAN+rVV10", "program": "dft", "energy_above_hull_meV_per_atom": 0, "magnetic_order": "none"}, "notes_on_the_results": {"notes": ["The holes are so heavy that they may hop rather than move in bands, which the calculation assumes.", "The bands are r²SCAN's, corrected by a fit to HSE06's own levels at 31 k-points. Near the edges the fit misses a point that is left out of it by about 2 meV, on average.", "The bands have a gap of 1.57 eV, against a gap of 0.89 eV in r²SCAN with spin–orbit coupling.", "The sums count the calculated bands' states within 1.2 eV of the band edges, with BoltzTraP2's limit on the Fermi function's argument (fd._FD_XMAX) set to 60. For the second set, our script finds the mean squared velocity at each energy in bins of 0.005 meV, on up to eight randomly shifted k-meshes.", "BoltzTraP2 interpolated the bands from 88 k-points that symmetry leaves distinct, and misses further points near the edges by about 1 meV. The crystal's lattice planes lie up to 12.6 Å apart, so each k-point near a band edge was put on a line of 12 across the zone, at right angles to those planes. As a check, the sums were repeated with lines of half as many, and with a Fourier series that is smoother from one line to the next, each time with other random shifts. That changes the given tables of Seebeck coefficients and conductivities by 2% or less, with a coefficient's size taken as at least 86 μV/K and at most 500. Any that it changes by over 5%, or doesn't give, is null, as is an axis's coefficient wherever its conductivity is. So is any mass or power factor that rests on one, or itself changes by over 10%, or whose best doping isn't settled.", "The undoped crystal's own electrons and holes change the coefficient by 10 μV/K or more up to 10¹⁸ per cm³ at 900 K, and the second set's often at heavier doping and lower temperature too. Those values hang on the gap, and on giving electrons and holes the same relaxation time.", "The undoped values hang on the gap, and the coefficient above all on the assumption that electrons and holes have the same relaxation time. At 300 and 600 K so few carriers cross the gap that they aren't given.", "The remaining notes are on the crystal's structure and ground state.", "At its size, the gap in r²SCAN+rVV10 is typically 20 to 40% too narrow, by our tests, and can be under half the real one."]}, "run_times": {"this_property": ["r²SCAN single point (22 atoms, 36 k-points): 12 s on 4 vCPUs (AMD EPYC).", "r²SCAN single point (22 atoms, 108 k-points): 11 s on 16 vCPUs (AMD EPYC).", "r²SCAN single point with band energies, 3 runs (22 atoms, 75 k-points): from 8 s (bands at 11 k-points) to 15 s (bands at 51 k-points) on 16 vCPUs (AMD EPYC), summing to 34 s.", "r²SCAN+SOC single point with band energies, 3 runs (22 atoms, 75 k-points): from 37 s (bands at 34 k-points) to 53 s (bands at 17 k-points) on 16 vCPUs, summing to 2.2 min.", "Gaussian-process model of a hybrid's correction to the bands, 3 runs: 1 s each on 4 vCPUs (AMD EPYC), summing to 3 s.", "HSE06+SOC single point with band energies, 4 runs (22 atoms, 9 k-points, light settings): from 3.5 min (bands at 5 k-points) to 5.4 min (bands at 9 k-points) on 32 vCPUs (Intel Xeon), summing to 17 min.", "r²SCAN+SOC single point with band energies (22 atoms, 75 k-points, bands at 63 k-points): 94 s on 16 vCPUs (Intel Xeon).", "BoltzTraP2, band interpolation and Boltzmann transport, 3 runs (22 atoms, 12 bands): from 9 s (88 irreducible k-points) to 12 s (46 irreducible k-points) on 4 vCPUs (AMD EPYC), summing to 32 s.", "Together these used 10 vCPU-hours."]}}